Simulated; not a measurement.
{"material": "amorphous Ge₁₈Si₁₆Te₄₆.₉Se₁₉.₁", "family": "chalcogenide glasses", "design": {"Ge": 18, "As": 0, "Sb": 0, "Si": 16, "Ga": 0, "chalcogens": {"Te": 71, "Se": 29}}, "nominal_atomic_percent": {"Ge": 18, "Si": 16, "Te": 46.86, "Se": 19.14}, "method": "A learned potential (a NEP fitted to r²SCAN-D3) cooled 16 melts of about 400 atoms from 1400 K at 0.5 K/ps in LAMMPS. The melts were cooled under 0.1 GPa, which was then released. The densities and neighbours are the potential's, at 300 K, over the 16 that stayed amorphous. The mean coordination counts an atom's neighbours, which lie within 1.18 times the sum of the covalent radii. The neighbours are counted in the same way. The rest are means over small cells, which the potential quenched faster. r²SCAN-D3 in the DFT code relaxed the atoms without spin, in a cell whose volume the potential had set, and HSE06 was run on the result. A gap lies between a cell's highest filled and lowest empty levels at Γ. The gap without tail states leaves about four orbitals per hundred atoms out of each band. The formation energy is from the elements' crystals, with no correction. The quench is many orders of magnitude faster than any real melt's, and the glass has no hydrogen or pores, so a deposited film may be denser or lighter. This composition may crystallise or unmix when it is really melted. In tests r²SCAN-D3 lowered the potential's resting cells by 20 to 75 meV/atom, so the potential's structures are approximate.", "check_against_measurements": {"summary": "This method's density was compared with 44 bulk chalcogenide glasses. It was 5% low on average and 12% low at worst, and a change between any two was off by 4.4% (root mean square). Between like glasses of one series it did no better than keeping the volume of an atom constant. The error follows the composition, for a reason that is unchecked. Ge–As–Se glasses with at most 25% Ge and at least 60% Se were 6 to 10% too light and GeS₂ 12%, while selenides with 33 to 40% Ge were within 2%, glasses with Ga within about 3%, and tellurides 0 to 5% too light. The number density is the same quantity over the known mean mass, so it has the same errors. No deposited film was compared, and nor was any gap, formation energy or coordination number.", "properties": {"density": {"bar": "met", "least_change_taken_as_resolved": "13%"}, "number density": {"bar": "met", "least_change_taken_as_resolved": "13%"}}}, "density_g_per_cm3": {"mean": 4.467, "standard_error": 0.01}, "atoms_per_nm3": {"mean": 29.087, "standard_error": 0.064}, "mean_coordination": {"mean": 2.703, "standard_error": 0.004}, "formation_energy_ev_per_atom": {"mean": -0.062, "standard_error": 0.006}, "r2scan_gap_ev": {"mean": 0.481, "standard_error": 0.073}, "r2scan_gap_without_tail_states_ev": {"mean": 1.141, "standard_error": 0.019}, "hse06_gap_ev": {"mean": 0.703, "standard_error": 0.114}, "hse06_gap_without_tail_states_ev": {"mean": 1.515, "standard_error": 0.025}, "each_glass_density_g_per_cm3": [4.46, 4.457, 4.425, 4.47, 4.525, 4.514, 4.503, 4.445, 4.497, 4.532, 4.461, 4.474, 4.411, 4.404, 4.45, 4.434], "neighbours": {"Ge": {"Ge": {"number": 0.337, "distance_angstrom": 2.546}, "Si": {"number": 0.056, "distance_angstrom": 2.442}, "Se": {"number": 0.561, "distance_angstrom": 2.451}, "Te": {"number": 2.781, "distance_angstrom": 2.685}}, "Si": {"Ge": {"number": 0.063, "distance_angstrom": 2.442}, "Si": {"number": 0.137, "distance_angstrom": 2.377}, "Se": {"number": 1.762, "distance_angstrom": 2.298}, "Te": {"number": 2.038, "distance_angstrom": 2.536}}, "Se": {"Ge": {"number": 0.527, "distance_angstrom": 2.451}, "Si": {"number": 1.473, "distance_angstrom": 2.298}, "Te": {"number": 0.019, "distance_angstrom": 2.627}}, "Te": {"Ge": {"number": 1.068, "distance_angstrom": 2.685}, "Si": {"number": 0.696, "distance_angstrom": 2.536}, "Se": {"number": 0.008, "distance_angstrom": 2.627}, "Te": {"number": 0.372, "distance_angstrom": 2.845}}}, "small_cells": {"asked": 6, "relaxed": 6, "with_hse06": 6, "whose_relaxation_ended_early": 0, "with_crystalline_order": 0}, "run_times": ["a learned potential's quench at 0.5 K/ps in LAMMPS, 4 melts to a run, 4 runs (399 to 401 atoms): 6,226 to 6,344 s each on 4 vCPUs (AMD EPYC).", "a learned potential's quench of 6 small cells in LAMMPS (79 atoms): 314 s on 4 vCPUs (AMD EPYC).", "r²SCAN-D3 relaxation, 6 runs (78 to 82 atoms): 174 to 455 s each on 16 vCPUs (AMD EPYC).", "r²SCAN-D3 single point, 6 runs (78 to 82 atoms): 12 to 15 s each on 16 vCPUs (AMD EPYC).", "HSE06 single point, 6 runs (78 to 82 atoms): 39 to 104 s each on 16 vCPUs (AMD EPYC, Intel Xeon)."]}